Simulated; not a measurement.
{"formula": "Zr2SeS3", "space_group": "C2/m", "property": "surface energy and band edges", "of": {"face": "(1 0 0)", "termination": "Se, with 3 S at 0.14 Å beneath it as cut"}, "method": {"name": "r²SCAN+rVV10 on a slab, with HSE06 for the band edges that are marked so", "program": "dft", "known_error": "In our tests on ten faces, ionisation energies were on average 0.4 eV off in HSE06 and 0.8 in r²SCAN, and up to 1.1 and 1.7 too low (MgO), and seven faces' affinities 0.3 and 0.4 eV off on average, and up to 0.9 and 1.2; the surface energy is untested."}, "notes": ["Layers, chains or molecules can stay where the learned potential left them, with forces under the limit, so the outer atoms' moves are unsure.", "The cut breaks no bond between nearest neighbours.", "The slab is bare and stoichiometric. A learned potential (PET-OMat) chose its cut and starting positions, from which r²SCAN+rVV10 relaxed it, with its middle held. A reconstruction may have been missed."], "caution": "The crystal's structure or ground state is in some doubt; see the notes after the results.", "structure": {"cell": {"a": 16.075, "b": 3.707, "c": 12.832, "beta": 130.54}, "sites": [["Zr", "4i", 0.2457, 0, 0.1206], ["Zr", "4i", 0.2528, 0, 0.626], ["Se", "4i", 0.1209, 0, 0.6865], ["S", "4i", 0.1314, 0, 0.1949], ["S", "4i", 0.3677, 0, 0.0549], ["S", "4i", 0.3662, 0, 0.5518]], "relaxed_in": "r²SCAN+rVV10", "starting_structure": "a calculated one from the Alexandria database", "slab": {"atoms": 36, "thickness_A": 18.3, "surface_cell": {"a": 3.71, "b": 12.83, "gamma": 90.0}}}, "values": {"surface_energy_J_per_m2": 0.14, "cleavage_energy_meV_per_A2": 17.0, "ionisation_energy_eV": 6.38, "electron_affinity_eV": 5.47, "ionisation_energy_hse06_eV": 6.63, "electron_affinity_hse06_eV": 5.29, "gap_at_face_eV": 0.92, "tensile_surface_stress_averaged_over_directions_N_per_m": 0.0, "outer_atoms_move_out_from_slab_middle_A": {"Se": 0.06}}, "measured": ["Measured on ZrS1.5Se0.5 (alloy, P-3m1): ionisation energy 6.74 eV ((001) face, photoemission threshold)."], "ground_state": {"method": "r²SCAN+rVV10", "program": "dft", "energy_above_hull_meV_per_atom": 10, "magnetic_order": "none"}, "notes_on_the_results": {"notes": ["The remaining notes are on the crystal's structure and ground state.", "At its size, the gap in r²SCAN+rVV10 is typically 20 to 40% too narrow, by our tests, and can be under half the real one."]}, "run_times": {"this_property": ["The learned potential PET-OMat, first guess at the structure, which DFT may not use (12 atoms): 10 s on 4 vCPUs (AMD EPYC).", "The learned potential PET-OMat, screening and relaxations of candidate slabs, 3 runs (at most 128 atoms): from 57 s (1 face) to 4.2 min (17 faces) on 16 vCPUs, summing to 6.1 min.", "r²SCAN+rVV10 relaxation in a fixed cell, 6 runs (12 k-points, cell with vacuum): from 16 s (24 atoms, 4 steps) to 87 s (60 atoms, 6 steps) on 16 vCPUs (AMD EPYC), summing to 4.6 min.", "r²SCAN+rVV10 single point, 11 runs: from 11 s (12 atoms, 144 k-points) to 65 s (60 atoms, 16 k-points, cell with vacuum) on 16 vCPUs (AMD EPYC), summing to 4.4 min.", "r²SCAN+rVV10 single point (24 atoms, 10 k-points, cell with vacuum): 25 s on 4 vCPUs (AMD EPYC).", "r²SCAN+rVV10 single point with band energies, 3 runs (cell with vacuum): from 31 s (36 atoms, 24 k-points, bands at 21 k-points) to 93 s (60 atoms, 16 k-points, bands at 14 k-points) on 16 vCPUs (AMD EPYC), summing to 3.5 min.", "r²SCAN+rVV10 single point with band energies, 2 runs (12 atoms, bands at 1 k-point): 11 s (60 k-points) and 14 s (81 k-points) on 4 vCPUs (AMD EPYC).", "HSE06 single point with band energies (12 atoms, 60 k-points, bands at 4 k-points): 32 s on 16 vCPUs (AMD EPYC).", "HSE06 single point, 3 runs (cell with vacuum): from 55 s (24 atoms, 10 k-points) to 81 s (36 atoms, 5 k-points) on 16 vCPUs (AMD EPYC), summing to 3.5 min.", "Together these used 6.1 vCPU-hours.", "These runs were for 3 cuts of its faces together."]}}